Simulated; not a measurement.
{"formula": "Sr3(PO4)2", "space_group": "R-3m", "property": "the thermal expansion, the Grüneisen parameter, and the volume and bulk modulus when warm", "method": {"name": "quasi-harmonic phonons, starting from the crystal as relaxed in r²SCAN", "program": "The DFT code; the learned potential PET-OMAD; the learned potential PET-MAD; the learned potential PET-OMat", "settings": {"functional": "r2SCAN", "axes": false}, "run_in": "r²SCAN", "by_quantity": ["bulk modulus: r²SCAN, Reuss's bound at 300 K", "Grüneisen parameter: r²SCAN, quasi-harmonic to first order, at 300 K", "heat capacity: r²SCAN, quasi-harmonic to first order, at constant pressure, with the electrons' part, if any, at 300 K", "linear thermal expansion: r²SCAN, quasi-harmonic to first order, at 300 K; a mean over directions", "mean linear thermal expansion: r²SCAN, quasi-harmonic to first order; a mean over directions"], "in_general": "Phonons at a few wavevectors are calculated with the crystal pulled and pushed, after relaxing it in the chosen functional. Grüneisen's relation gives the expansion, at the volume of 0 K. Further anharmonicity and magnetic disorder are left out. For 50 simple crystals at 300 K, PBEsol and r²SCAN were typically 5–10% off measurement, and one time in ten a quarter off (Adachi, 2009; Corruccini and Gniewek, 1961; others). The DFT code gives the forces and stresses. Our own scripts take the compliance and the phonons by finite differences, and sum over the modes. Learned potentials, on structures that they relaxed, usually guide the choice of wavevectors and swelling.", "caveats": ["Learned potentials only chose its wavevectors and screened its stability.", "Here the full approximation takes each frequency as a straight line in the strain. In our test on seven cubic crystals, a fifth to a third of its rise over the first-order value came from that simplification.", "This first-order formula was chosen here over the full quasi-harmonic one because it matched measured expansions better, and this crystal may have been among those compared."]}, "values": {"mean_linear_thermal_expansion_at_300_K_by_r²SCAN_in_10⁻⁶/K": 14.9, "mean_linear_thermal_expansion_from_300_to_1000_K_by_r²SCAN_in_10⁻⁶/K": 16.1, "mean_Grüneisen_parameter_at_300_K_by_r²SCAN": 1.83, "thermal_pressure_coefficient_at_300_K_by_r²SCAN_in_MPa/K": 4.14, "Reuss_bulk_modulus_at_300_K_by_r²SCAN_in_GPa": "88.1 (and 96.2 at 0 K without vibrations)", "heat_capacity_at_constant_pressure_at_300_K_by_r²SCAN_in_J/(K·mol_of_atoms)": 18.0, "volume_at_300_K_with_vibrations_by_r²SCAN_in_Å³_per_atom": "13.02 (and 12.79 without them)", "mean_linear_thermal_expansion_at_300_K_in_the_full_quasi-harmonic_approximation_by_r²SCAN_in_10⁻⁶/K": 16.8, "share_of_the_positive_part_of_the_expansion_at_300_K_that_modes_with_a_negative_Grüneisen_parameter_cancel_by_r²SCAN_in_%": 0}, "structure": {"cell": {"a": 5.391, "c": 19.821}, "sites": [["Sr", "3a", 0, 0, 0], ["Sr", "6c", 0, 0, 0.2066], ["P", "6c", 0, 0, 0.4067], ["O", "6c", 0, 0, 0.3294], ["O", "18h", 0.156, 0.844, 0.5668]], "relaxed_in": "r²SCAN", "starting_structure": "a measured one from the Crystallography Open Database"}, "notes_on_the_results": {"notes": ["Thermal expansion, quasi-harmonic to first order, in the DFT code with r²SCAN. The phonons are frozen waves at one special wavevector, in a supercell of 26 atoms, with the crystal pulled and pushed by up to 0.8%. The wavevectors were chosen by the learned potentials PET-OMAD and PET-MAD, which give 15.3 and 14.5 × 10⁻⁶/K for the mean coefficient, on structures that the potentials relaxed and DFT didn't. In our tests such a set typically missed a denser one's mean coefficient by 1%, and one time in ten by 4%.", "At 300 K the mean linear coefficient is 14.9 × 10⁻⁶/K. The mean coefficient is 10.3 at 100 K, 13.7 at 200 K, 15.6 at 400 K, 15.9 at 500 K, 16.4 at 700 K and 16.6 at 1000 K, and averages 16.1 from 300 to 1000 K. By 1300 K its mean length has changed by over 1.7%, beyond which this first-order theory isn't trusted. At face value, and if the crystal stays solid, it gives 16.7 at 1300 K. The modes and the stiffness are kept as at 0 K, so a real crystal's coefficient usually rises further when hot.", "At 300 K the coefficient is the mean Grüneisen parameter, 1.83, times the heat capacity, 2.27 J/(K cm³), over three times the bulk modulus, 92.5 GPa by Reuss's bound, all at the volume that zero-point motion gives at 0 K. The first two multiply to the thermal pressure coefficient, by which the pressure rises at fixed volume: 4.14 MPa/K. The full quasi-harmonic approximation, which lets the crystal soften as it swells, gives 16.8 × 10⁻⁶/K, and in insulators tends to overshoot. Here the full approximation takes each frequency as a straight line in the strain. In our test on seven cubic crystals, a fifth to a third of its rise over the first-order value came from that simplification.", "The lowest third of the modes, at 125 cm⁻¹ on average and with 61% of their kinetic energy on Sr, have a Grüneisen parameter of 2.77, and add 10.3 × 10⁻⁶/K to the mean coefficient. For the middle third (312 cm⁻¹, 81% on O) those are 1.30 and 4.1, and for the highest (844 cm⁻¹, 71% on O) 0.36 and 0.5. In our test, a finer set of wavevectors typically moved such a parameter by under 0.1, but by up to 0.4, and a frequency by up to 6%. No mode at these wavevectors has a negative Grüneisen parameter.", "Zero-point motion changes the static crystal's volume by +0.81%, and warming to 300 K by a further +0.95%, which makes 13.02 Å³ per atom. That takes the bulk modulus from the static crystal's 96.2 GPa to 88.1. The heat capacity at 300 K is 17.6 J/(K·mol of atoms) at constant volume, and 18.0 at constant pressure.", "The calculated modes' frequencies follow, in cm⁻¹ at the volume of 0 K, with each one's Grüneisen parameter under an even pressure in brackets. At q = (0, 1/2, 1): 62 (2.90), 72 (6.18), 87 (3.73), 93 (3.66), 108 (2.20), 115 (2.36), 125 (1.93), 144 (1.53), 156 (1.71), 161 (2.67), 167 (2.54), 169 (2.78), 174 (1.65), 189 (1.10), 199 (2.12), 216 (1.69), 223 (1.79), 228 (1.72), 232 (1.68), 245 (1.87), 267 (1.54), 400 (0.44), 434 (0.55), 436 (0.51), 440 (0.61), 547 (0.22), 554 (0.24), 565 (0.25), 574 (0.32), 575 (0.32), 599 (0.36), 936 (0.49), 936 (0.48), 991 (0.52), 1002 (0.50), 1031 (0.43), 1045 (0.51), 1071 (0.35), 1088 (0.45). Here q is in the reciprocal axes of the conventional cell.", "In DFT the crystal is stable at the wavevectors that were calculated, near the volume that zero-point motion gives it, and hasn't been tested elsewhere. It is stable throughout the zone in the learned potentials PET-OMAD and PET-MAD, on structures that the potentials relaxed and DFT didn't. Left out are defects, melting and other changes of phase, and any anharmonicity beyond the modes' shift with strain."], "on_the_method": {"caveats": ["The wavevectors were chosen by the learned potentials PET-OMAD and PET-MAD, which give 15.3 and 14.5 × 10⁻⁶/K for the mean coefficient, on structures that the potentials relaxed and DFT didn't. In our tests such a set typically missed a denser one's mean coefficient by 1%, and one time in ten by 4%.", "For the middle third (312 cm⁻¹, 81% on O) those are 1.30 and 4.1, and for the highest (844 cm⁻¹, 71% on O) 0.36 and 0.5. In our test, a finer set of wavevectors typically moved such a parameter by under 0.1, but by up to 0.4, and a frequency by up to 6%."]}}, "run_times": {"this_calculation": ["The learned potential PET-OMAD, relaxation, and quasi-harmonic phonons in supercells (13-atom unit cell): 69 s on 4 vCPUs (AMD EPYC).", "The learned potential PET-MAD, relaxation, and quasi-harmonic phonons in supercells (13-atom unit cell): 1.8 min on 4 vCPUs (AMD EPYC).", "The learned potential PET-OMat, relaxation, and quasi-harmonic phonons in supercells (13-atom unit cell): 66 s on 4 vCPUs (AMD EPYC).", "r²SCAN single point, 18 runs (13 atoms, 196 k-points): 6 to 9 s each on 4 vCPUs (AMD EPYC), summing to 2.1 min.", "r²SCAN single point, 26 runs (26 atoms, 36 k-points): 7 to 16 s each on 16 vCPUs, summing to 4.4 min.", "Together these used 94 vCPU-minutes."]}}